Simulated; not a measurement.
{"formula": "Ba3In2P4", "space_group": "C2/c", "property": "point defect", "of": {"defect": "In on Ba's site", "site": ["Ba", "4e", 0, 0.0989, 0.25]}, "method": {"name": "HSE06 supercell at one k-point, with the atoms held where r²SCAN+rVV10 left them after a search in PBEsol, and corrected for its size", "program": "VASP 6.6.1, with our DFT code for the band gap and the permittivities, and pydefect 0.10.1 for the correction"}, "notes": ["Charges from +1 to −1 were calculated, in a supercell of 54 atoms whose images lie 10.9 Å apart. There, at one mean-value k-point, away from Γ, VASP relaxed twelve defect structures with PBEsol, and then, with r²SCAN+rVV10, the best at each charge that the defect held. A relaxation stops, often at its first step in the second functional, once it is predicted to gain under 4 meV more in the first or 8 meV in the second, and that gain is counted. One that runs out of steps may have up to 50 meV left. The size correction (after Kumagai and Oba) uses a static permittivity of 16 to 21 by axis. Of two sites it is on the one that is lowest at a charge of +1, by 0.21 eV in PBEsol. Its other charges were started only there, and on another site its levels may differ.", "Only the nearest neighbours are listed, so longer bonds may be left out.", "The remaining notes are on the crystal's structure and ground state.", "The gap in r²SCAN+rVV10 is typically 20 to 30% too narrow, by our tests."], "caution": "Some of these results are doubtful; see the notes after them.", "values": {"host_band_gap_eV": 1.82, "stable_charges": [1, 0, -1], "further_charges_may_be_stable": true, "transition_levels": [{"charges": "+1/0", "above_valence_band_eV": 0.76, "below_conduction_band_eV": 1.06}, {"charges": "0/-1", "above_valence_band_eV": 0.8, "below_conduction_band_eV": 1.02}]}, "structure": {"cell": {"a": 14.012, "b": 10.871, "c": 7.07, "beta": 90.14}, "sites": [["Ba", "4e", 0, 0.0989, 0.25], ["Ba", "8f", 0.1225, 0.3705, 0.5438], ["In", "8f", 0.2037, 0.1224, 0.9158], ["P", "8f", 0.1162, 0.3253, 0.027], ["P", "8f", 0.1581, 0.0854, 0.568]], "relaxed_in": "r²SCAN+rVV10", "starting_structure": "a calculated one from the Materials Project"}, "ground_state": {"method": "r²SCAN+rVV10", "program": "our DFT code", "energy_above_hull_meV_per_atom": 0, "magnetic_order": "none"}, "notes_on_the_results": {"notes": ["VASP then ran HSE06 on three of the defect's structures and on the perfect cell, with the atoms held. Those are the states that were stable in r²SCAN or might become so, and the hybrid hasn't tested any other charge. The valence-band top is the perfect cell's highest level, moved by r²SCAN's step from its k-point to the true top, and the gap of 1.8 eV is HSE06's by our DFT code.", "As the Fermi level rises through the gap, the defect's charge seems to go from +1 to 0, then −1. (+1/0) lies 0.76 eV above the valence-band top and 1.06 eV below the conduction-band bottom. (0/−1) lies 0.80 eV above the valence-band top and 1.02 eV below the conduction-band bottom.", "Counting from the valence-band top, the study from r²SCAN+rVV10's energies, in the same gap, has (+1/0) at 0.72 eV; (0/−1) at 0.81 eV.", "At a charge of +1, it has 4 P at 2.65 to 2.99 Å and 2 In at 3.75 Å, where Ba had 6 P at 3.16 to 3.35 Å and 2 In at 3.72 Å (of which 2 P are now 3.77 to 3.84 Å away), and lies 0.5 Å off the site. At a charge of 0, with one unpaired electron and 41% of the atoms' spin on one In, it has 4 P at 2.80 to 3.11 Å and 2 In at 3.70 Å, where Ba had 6 P at 3.16 to 3.35 Å and 2 In at 3.72 Å (of which 2 P are now 3.69 to 3.72 Å away), and lies 0.3 Å off the site. At a charge of −1, it has 6 P at 3.03 to 3.63 Å and 2 In at 3.69 Å, where Ba had 6 P at 3.16 to 3.35 Å and 2 In at 3.72 Å.", "The study in r²SCAN has these doubts, which the hybrid hasn't tested. A separate search, for the crystal's doping limits, found this defect lower, with a formation energy at the valence-band top of 1.77 eV at a charge of −1, though perhaps on another site. So a stable charge or a level may be missing or wrong here.", "The charge 0 is stable by only 0.02 eV, which is within this method's error, so it may not be stable at all.", "The remaining notes are on the crystal's structure and ground state.", "Learned potentials relaxed some other structures of this formula and put them higher, and DFT didn't calculate them, so one may still be lower."], "on_the_method": {"known_error": "This sort of defect wasn't checked systematically, but donors' levels deeper than 0.1 eV were 0.3 eV from measured ones on average, and anion vacancies' 0.5 eV."}}, "run_times": {"this_property": ["Our DFT code, r²SCAN single point (18 atoms, 24 k-points): 9 s on 4 vCPUs (AMD EPYC).", "Our DFT code, r²SCAN single point (18 atoms, 90 k-points): 9 s on 16 vCPUs (AMD EPYC).", "Our DFT code, r²SCAN single point with band energies, 3 runs (18 atoms, 24 k-points): from 9 s (bands at 15 k-points) to 17 s (bands at 58 k-points) on 16 vCPUs (AMD EPYC), summing to 36 s.", "Our DFT code, HSE06 single point with band energies (18 atoms, 30 k-points, bands at 3 k-points): 4.6 min on 32 vCPUs (AMD EPYC).", "Our DFT code, r²SCAN single point with band energies (18 atoms, 36 k-points, bands at 4 k-points): 23 s on 4 vCPUs (AMD EPYC).", "Our DFT code, r²SCAN DFPT Γ-point phonons, permittivity and Born charges with their ground state (18 atoms, 30 k-points, further k-points of its own for the field's response): 2.4 min on 16 vCPUs (AMD EPYC).", "pydefect, finite-size charge corrections, 14 runs: 2 to 3 s each on 4 vCPUs, summing to 31 s.", "Its runs, timed or not, include those on the perfect crystal, and the semilocal search for the defect's structures."]}}